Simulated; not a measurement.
{"formula": "BaLaZn2", "space_group": "P4/mmm", "property": "plasma frequency and Fermi velocity", "method": {"name": "r²SCAN", "program": "The DFT code and BoltzTraP2 26.3.1", "known_error": "In our tests on 28 metals, its plasma frequencies missed the measured ones by 13% in the median and were mostly too high, most of all in the magnets Fe and FeSn, at 1.7 and 2.6 times the measured."}, "notes": ["BoltzTraP2 interpolated the bands from 405 irreducible k-points. The sums over the Fermi surface are at 300 K, without spin–orbit coupling. The plasma frequency is Drude's, unscreened. All electrons are taken to have one mean free path λ, which isn't calculated. Correlations that make electrons heavier are left out.", "These are the figures of the magnetic order that is given, and can change much with that order."], "caution": "The crystal's structure or ground state is in some doubt; see the notes after the results.", "structure": {"cell": {"a": 3.914, "c": 7.803}, "sites": [["Ba", "1a", 0, 0, 0], ["La", "1b", 0, 0, 0.5], ["Zn", "2h", 0.5, 0.5, 0.2936]], "relaxed_in": "r²SCAN", "starting_structure": "a calculated one from the Alexandria database"}, "values": {"plasma_frequency_eV": 4.04, "rms_fermi_velocity_1e5_m_per_s": 5.58, "resistivity_times_mean_free_path_1e-16_ohm_m2": 17.5, "lowest_plasma_frequency_eV": 3.2, "highest_plasma_frequency_eV": 4.4, "resistivity_times_mean_free_path_along_best_axis_1e-16_ohm_m2": 15.0, "resistivity_times_mean_free_path_along_worst_axis_1e-16_ohm_m2": 26.3, "spin_polarisation_of_current_percent": -12}, "ground_state": {"method": "r²SCAN", "program": "dft", "energy_above_hull_meV_per_atom": 50, "magnetic_order": "ferromagnetic", "kind_of_order_is_decided_in_this_method": false}, "notes_on_the_results": {"notes": ["The plasma frequency is 4.40 eV in the ab plane and 3.20 along c, with a root mean square of 4.04.", "The resistivity times λ is 15.0 × 10⁻¹⁶ Ω m² in the ab plane and 26.3 along c, with a harmonic mean of 17.5.", "The mean plasma frequency is 2.67 eV for the majority spin and 3.03 eV for the minority spin, which add in squares. In these sums the two spins have 0.29 and 0.31 states per eV and atom, with root-mean-square velocities of 5.35 and 5.78 × 10⁵ m/s. With one relaxation time, the current's spin polarisation is 12%, in favour of the minority spin.", "The remaining notes are on the crystal's structure and ground state.", "The magnetic order is undecided, since a rougher run with opposed spins, which are slight within the atomic spheres, ended near or below parallel spins and wasn't followed up. DFT often gives a metal weak moments that the real one lacks, so this one's may not be real."]}, "run_times": {"this_property": ["r²SCAN single point with band energies, 5 runs (4 atoms, 1,728 k-points, spin-polarised): from 13 s (bands at 72 k-points) to 21 s (bands at 320 k-points) on 16 vCPUs (AMD EPYC), summing to 88 s.", "BoltzTraP2, band interpolation and Boltzmann transport, 3 runs (4 atoms, 10 bands): from 8 s (72 irreducible k-points) to 10 s (405 irreducible k-points) on 4 vCPUs (AMD EPYC), summing to 27 s.", "Together these used 25 vCPU-minutes."]}}